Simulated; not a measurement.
{"material": "amorphous SiO₂/largely crystalline HfO₂ with an oxide layer of 75% Lu and 25% La", "family": "dipole layers between amorphous silica and largely crystalline hafnia", "design": {"dopant": "La", "codopant": "Lu", "share": 75}, "added_cations_1e14_per_cm2": {"La": 1.81, "Lu": 5.44}, "method": "Learned potentials made this structure. NEP89 quenched the two films, and PET-MAD relaxed them, and then, with every mass set to 25 u, melted the middle of the stack at 5000 K, held it at 3200 K for 4.5 ps, cooled it to 1400 K in 9 ps and then to 100 K, and relaxed it. r²SCAN at 500 eV (PAW, Γ point, dipole correction) then relaxed it for up to 12 steps, towards 0.12 eV/Å. Atoms tagged 0 stayed where the potentials put them, and those tagged 2 moved as one body. The undoped stacks' and crystalline oxides' values were calculated beforehand in the DFT code, with the same PAW files. A threshold shift is the vacuum step of a blank, which is the same stack with a layer of HfO₂, less this stack's.", "check_against_measurements": "This method missed its check: for six elements, differences between mean shifts were 0.32 V off, where 0.25 was allowed and predicting no change gives 0.44. That supports a large change's direction, and not its size. The other quantities are unchecked. No measured shift was compared for Lu.", "limits": "There is no silicon channel, gate metal or fixed charge, and the layer was put at the interface by hand. The potentials have no explicit long-range electrostatics. PET-MAD's energies favour large dipoles more than r²SCAN's do, so it probably exaggerates differences between layers. The slab's free faces can set its gap. The melt's height is fixed by an assumed volume for each oxide, which the added thickness mostly repeats.", "note": "This is one small glass. Its step scatters from glass to glass by 0.6 to 1.2 V, depending on the layer, so only the mean of many is a prediction. A state's shares are as the DFT code divides it among the atoms, and another division would give other shares.", "zero_of_the_shifts": "The blank only adds HfO₂ to HfO₂, which should shift nothing, yet its vacuum step lies 0.26 ± 0.05 V from that of the stack with no layer, for an unknown cause. So the zero of these shifts is unsure by about that much, and those from the blank were mostly more negative than the measured ones.", "threshold_shift_of_all_cells_V": {"mean": -0.294, "standard_error": 0.073, "cells": 128, "mean_from_the_stack_with_no_layer": -0.029}, "r2SCAN": {"vacuum_step_hafnia_less_silica_eV": -1.845, "slab_gap_eV": 3.822, "highest_filled_state_shares": {"Si": 0.0, "O": 0.91, "Hf": 0.02, "Lu": 0.05, "La": 0.01}, "lowest_empty_state_shares": {"Si": 0.0, "O": 0.4, "Hf": 0.59, "Lu": 0.0, "La": 0.0}, "threshold_shift_V": -0.008, "largest_force_left_eV_per_angstrom": 0.537, "dopants": {"La": {"effective_coordination_number": 5.01, "oxygen_bond_angstrom": 2.432, "share_of_its_oxygens_on_Si": 0.3, "share_of_its_oxygens_on_Hf": 0.6}, "Lu": {"effective_coordination_number": 4.91, "oxygen_bond_angstrom": 2.175, "share_of_its_oxygens_on_Si": 0.54, "share_of_its_oxygens_on_Hf": 0.46}}, "Si_O_Si_bridges": 41, "oxygens_on_one_Si": 14, "O_O_bonds": 0}, "structure_from_the_learned_potentials": {"cell_angstrom": [10.5, 10.5, 29.0], "elements": "Si Si Si O O O O O Si O O O O O O O O O Si O Si O O O Si O O O O O Si O Si O O Si Si O Si Si Si O O O Si O O O Si O O Si O Si Si O O O O O O O O Si O O O Si Si O Si Si Hf O O Hf Hf O Hf O O O O O O Hf O Hf O Hf Hf O O Hf Hf O O O O Hf O O Hf O O O O Hf Hf Hf O Hf O O O O O Hf O O O O O Hf O Hf Hf O Hf O O O Hf O Hf O O O O O Hf O O O Lu O O O O O O Lu La O Lu O O Lu Lu O O La O Lu", "tags": "10100011001001011011010010101011010110001111011001101101000110010101100012212221222112122222121212221112112111221111212111212122111122222121112111111111111111111111", "positions_angstrom": [[4.248, 8.004, 13.868], [5.356, 6.507, 5.821], [5.606, 1.537, 9.148], [4.18, 5.397, 5.66], [1.628, 4.806, 5.589], [1.114, 8.47, 7.755], [5.137, 2.367, 10.531], [5.959, 3.748, 12.937], [8.049, 5.33, 6.033], [6.78, 2.412, 8.486], [9.591, 1.239, 13.138], [6.089, 2.103, 5.969], [2.906, 4.525, 7.884], [2.101, 4.474, 12.551], [0.042, 10.028, 5.956], [7.762, 3.858, 11.441], [6.289, 6.167, 11.66], [6.75, 5.894, 5.228], [2.953, 5.566, 9.17], [6.654, 8.858, 11.778], [1.043, 8.726, 6.163], [5.435, 7.894, 9.778], [2.514, 9.02, 5.604], [9.442, 9.755, 8.289], [0.452, 1.87, 9.491], [4.476, 9.098, 7.507], [6.237, 0.701, 15.752], [7.927, 3.803, 6.541], [2.713, 8.634, 13.971], [8.487, 1.21, 6.738], [9.093, 3.921, 10.546], [1.762, 2.736, 9.737], [0.017, 8.71, 8.913], [10.254, 4.45, 11.503], [3.513, 2.834, 5.947], [9.956, 0.253, 11.932], [7.062, 4.946, 12.464], [0.571, 7.324, 5.502], [4.574, 1.642, 6.32], [4.758, 7.742, 8.341], [5.625, 2.317, 12.151], [8.612, 10.347, 11.077], [6.21, 0.173, 9.822], [4.207, 2.036, 12.889], [0.358, 5.767, 5.942], [9.502, 2.596, 9.746], [0.968, 8.98, 10.148], [5.62, 6.753, 7.404], [9.351, 6.058, 8.467], [1.63, 5.849, 10.204], [8.728, 4.999, 9.441], [4.083, 9.208, 5.926], [3.973, 4.898, 10.2], [1.062, 5.356, 11.706], [9.804, 0.37, 7.16], [9.626, 7.403, 9.284], [4.896, 7.964, 5.202], [0.142, 5.61, 7.562], [4.504, 1.344, 7.925], [6.619, 1.05, 12.269], [0.053, 9.399, 12.659], [0.369, 1.413, 7.865], [4.37, 0.25, 5.503], [5.684, 7.618, 11.337], [9.456, 5.36, 5.206], [4.27, 7.886, 12.176], [3.315, 7.041, 8.508], [6.382, 9.584, 15.474], [7.027, 10.343, 11.212], [8.207, 6.273, 7.353], [3.06, 4.377, 6.261], [7.349, 2.369, 6.95], [4.614, 10.431, 19.682], [9.887, 5.106, 23.742], [6.39, 7.913, 23.797], [7.986, 10.244, 19.652], [1.14, 9.064, 23.366], [9.889, 10.356, 23.743], [8.138, 3.814, 23.371], [6.442, 1.05, 20.139], [1.139, 7.594, 21.976], [1.137, 5.07, 21.784], [2.888, 5.107, 23.737], [6.142, 3.733, 19.357], [1.008, 3.406, 17.947], [2.889, 1.231, 22.267], [9.881, 0.609, 20.009], [8.141, 9.063, 23.371], [6.386, 2.664, 23.798], [6.388, 1.227, 22.273], [1.138, 3.814, 23.366], [8.136, 2.343, 21.984], [4.772, 6.328, 18.101], [2.89, 6.48, 22.268], [6.515, 2.303, 17.89], [4.647, 10.32, 21.785], [10.01, 6.714, 16.132], [2.89, 7.917, 23.793], [4.644, 5.071, 21.786], [4.639, 3.814, 23.368], [2.859, 6.23, 20.1], [0.107, 9.658, 15.486], [2.623, 7.323, 18.206], [8.139, 7.593, 21.982], [2.991, 8.793, 16.936], [7.985, 6.061, 18.076], [8.138, 5.067, 21.787], [2.052, 9.737, 15.586], [6.571, 7.51, 18.411], [8.156, 4.723, 19.639], [4.641, 7.595, 21.979], [9.886, 1.228, 22.27], [6.271, 8.54, 16.728], [9.933, 3.529, 19.924], [3.174, 9.009, 19.514], [6.146, 9.066, 19.594], [8.138, 10.318, 21.788], [9.808, 7.111, 18.106], [6.388, 5.104, 23.745], [8.088, 0.853, 17.982], [1.138, 0.744, 18.045], [9.773, 6.134, 20.049], [1.137, 10.32, 21.784], [1.346, 10.109, 19.645], [9.892, 7.916, 23.794], [4.631, 5.016, 19.729], [4.642, 9.064, 23.368], [1.136, 2.343, 21.976], [9.894, 2.113, 18.194], [9.913, 2.222, 16.218], [3.187, 3.578, 15.99], [1.0, 5.905, 18.196], [6.39, 6.478, 22.272], [4.639, 2.345, 21.978], [9.888, 6.479, 22.269], [6.389, 10.354, 23.746], [2.89, 10.357, 23.736], [2.856, 1.002, 20.144], [2.887, 2.666, 23.792], [2.677, 6.191, 16.467], [1.167, 4.602, 19.687], [5.765, 3.379, 16.404], [9.889, 2.666, 23.795], [0.809, 8.401, 18.681], [9.184, 0.651, 15.066], [0.666, 6.691, 12.556], [0.473, 0.864, 10.807], [7.991, 5.664, 13.54], [2.92, 0.974, 15.762], [4.65, 6.599, 14.474], [4.729, 1.223, 18.129], [2.776, 2.153, 17.768], [9.294, 7.605, 14.108], [7.851, 9.365, 14.798], [3.11, 3.275, 11.174], [3.105, 3.757, 19.354], [8.265, 3.389, 18.098], [4.525, 5.292, 16.091], [1.714, 8.365, 11.893], [6.428, 6.227, 20.167], [8.463, 8.539, 18.684], [1.054, 4.714, 15.977], [5.191, 9.215, 14.399], [4.574, 2.032, 15.077]]}, "structure_after_r2SCAN": {"cell_angstrom": [10.5, 10.5, 29.0], "elements": "Si Si Si O O O O O Si O O O O O O O O O Si O Si O O O Si O O O O O Si O Si O O Si Si O Si Si Si O O O Si O O O Si O O Si O Si Si O O O O O O O O Si O O O Si Si O Si Si Hf O O Hf Hf O Hf O O O O O O Hf O Hf O Hf Hf O O Hf Hf O O O O Hf O O Hf O O O O Hf Hf Hf O Hf O O O O O Hf O O O O O Hf O Hf Hf O Hf O O O Hf O Hf O O O O O Hf O O O Lu O O O O O O Lu La O Lu O O Lu Lu O O La O Lu", "tags": "10100011001001011011010010101011010110001111011001101101000110010101100012212221222112122222121212221112112111221111212111212122111122222121112111111111111111111111", "positions_angstrom": [[4.024, 7.961, 13.693], [5.356, 6.507, 5.821], [5.636, 1.481, 9.114], [4.18, 5.397, 5.66], [1.628, 4.806, 5.589], [1.114, 8.47, 7.755], [5.076, 2.274, 10.456], [5.765, 3.7, 12.751], [8.049, 5.33, 6.033], [6.78, 2.412, 8.486], [9.495, 1.142, 13.111], [6.089, 2.103, 5.969], [2.906, 4.525, 7.884], [2.017, 4.467, 12.514], [0.042, 10.028, 5.956], [7.643, 3.745, 11.317], [6.263, 6.129, 11.552], [6.75, 5.894, 5.228], [2.932, 5.56, 9.157], [6.597, 8.815, 11.773], [1.043, 8.726, 6.163], [5.479, 7.92, 9.732], [2.514, 9.02, 5.604], [9.442, 9.755, 8.289], [0.405, 1.904, 9.461], [4.476, 9.098, 7.507], [6.069, 0.681, 15.424], [7.927, 3.803, 6.541], [2.448, 8.342, 13.701], [8.487, 1.21, 6.738], [9.007, 3.833, 10.483], [1.658, 2.863, 9.691], [0.017, 8.71, 8.913], [10.2, 4.245, 11.472], [3.513, 2.834, 5.947], [10.051, 0.207, 11.94], [6.935, 4.837, 12.332], [0.571, 7.324, 5.502], [4.574, 1.642, 6.32], [4.758, 7.742, 8.341], [5.553, 2.208, 12.062], [8.689, 10.112, 11.172], [6.325, 0.142, 9.775], [4.107, 1.864, 12.72], [0.358, 5.767, 5.942], [9.398, 2.543, 9.629], [0.926, 9.11, 10.127], [5.62, 6.753, 7.404], [9.351, 6.058, 8.467], [1.588, 5.884, 10.202], [8.745, 5.024, 9.475], [4.083, 9.208, 5.926], [3.924, 4.899, 10.214], [0.926, 5.264, 11.644], [9.804, 0.37, 7.16], [9.647, 7.397, 9.294], [4.896, 7.964, 5.202], [0.142, 5.61, 7.562], [4.504, 1.344, 7.925], [6.635, 1.008, 12.208], [0.42, 9.495, 12.675], [0.369, 1.413, 7.865], [4.37, 0.25, 5.503], [5.646, 7.58, 11.278], [9.456, 5.36, 5.206], [4.175, 7.805, 12.006], [3.315, 7.041, 8.508], [5.986, 9.542, 15.212], [7.086, 10.272, 11.19], [8.207, 6.273, 7.353], [3.06, 4.377, 6.261], [7.349, 2.369, 6.95], [4.203, 10.238, 19.158], [9.446, 4.909, 23.245], [5.95, 7.716, 23.3], [7.58, 10.082, 19.163], [0.7, 8.867, 22.869], [9.448, 10.159, 23.246], [7.697, 3.616, 22.874], [6.024, 0.905, 19.592], [0.698, 7.397, 21.479], [0.696, 4.873, 21.287], [2.447, 4.909, 23.24], [5.701, 3.584, 18.928], [0.602, 3.264, 17.539], [2.448, 1.033, 21.77], [9.445, 0.464, 19.586], [7.7, 8.866, 22.873], [5.945, 2.466, 23.301], [5.947, 1.03, 21.776], [0.697, 3.617, 22.868], [7.696, 2.146, 21.487], [4.338, 6.189, 17.608], [2.449, 6.283, 21.77], [6.108, 2.128, 17.48], [4.206, 10.122, 21.288], [9.628, 6.567, 15.698], [2.449, 7.719, 23.296], [4.203, 4.873, 21.289], [4.198, 3.617, 22.871], [2.406, 6.067, 19.61], [-0.576, 9.558, 15.288], [2.169, 7.157, 17.608], [7.699, 7.396, 21.484], [2.138, 8.631, 16.347], [7.536, 5.931, 17.603], [7.697, 4.87, 21.29], [1.351, 9.633, 14.94], [6.131, 7.376, 18.007], [7.695, 4.581, 19.152], [4.2, 7.397, 21.482], [9.446, 1.031, 21.773], [5.67, 8.627, 16.507], [9.495, 3.403, 19.469], [2.799, 8.852, 18.862], [5.762, 8.886, 19.268], [7.697, 10.121, 21.291], [9.38, 6.968, 17.651], [5.947, 4.907, 23.248], [7.743, 0.696, 17.5], [0.639, 0.605, 17.635], [9.338, 5.979, 19.569], [0.696, 10.122, 21.286], [0.92, 9.922, 19.157], [9.451, 7.718, 23.296], [4.178, 4.861, 19.23], [4.202, 8.867, 22.871], [0.696, 2.146, 21.479], [9.481, 2.013, 17.817], [9.535, 2.237, 15.838], [2.753, 3.328, 15.595], [0.571, 5.758, 17.685], [5.949, 6.28, 21.774], [4.198, 2.148, 21.481], [9.447, 6.282, 21.772], [5.948, 10.157, 23.249], [2.449, 10.16, 23.239], [2.458, 0.804, 19.645], [2.446, 2.469, 23.294], [2.274, 5.968, 15.935], [0.752, 4.494, 19.196], [5.332, 3.221, 16.036], [9.448, 2.468, 23.298], [0.342, 8.203, 18.346], [8.55, 0.633, 14.916], [0.404, 6.603, 12.391], [0.45, 0.965, 10.812], [7.897, 5.458, 13.422], [2.338, 0.763, 15.319], [4.63, 6.652, 14.339], [4.29, 1.016, 17.563], [2.301, 1.955, 17.362], [8.98, 7.545, 13.797], [7.398, 9.154, 14.541], [3.058, 3.238, 11.138], [2.683, 3.593, 18.902], [7.813, 3.237, 17.66], [4.115, 5.062, 15.656], [1.748, 8.072, 11.637], [5.982, 6.069, 19.69], [8.014, 8.398, 18.177], [0.579, 4.443, 15.45], [4.756, 9.346, 14.144], [4.13, 1.735, 14.868]]}, "run_times": ["melt and quench of 2 cells with the learned potential PET-MAD, 64 runs (164 atoms): 2,063 to 4,478 s each on 4 vCPUs (AMD EPYC, Intel Xeon).", "r²SCAN relaxation, 128 runs (164 atoms): 134 to 1,118 s each on 16 vCPUs (AMD EPYC, Intel Xeon).", "HSE06 single point, 4 runs (164 atoms): 460 to 933 s each on 16 vCPUs (AMD EPYC, Intel Xeon)."]}